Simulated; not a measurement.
{"material": "amorphous SiO₂/largely crystalline HfO₂ with an oxide layer of 50% Al and 50% Ga", "family": "dipole layers between amorphous silica and largely crystalline hafnia", "design": {"dopant": "Ga", "codopant": "Al", "share": 50}, "added_cations_1e14_per_cm2": {"Al": 3.63, "Ga": 3.63}, "method": "Learned potentials made this structure. NEP89 quenched the two films, and PET-MAD relaxed them, and then, with every mass set to 25 u, melted the middle of the stack at 5000 K, held it at 3200 K for 4.5 ps, cooled it to 1400 K in 9 ps and then to 100 K, and relaxed it. r²SCAN at 500 eV (PAW, Γ point, dipole correction) then relaxed it for up to 12 steps, towards 0.12 eV/Å. Atoms tagged 0 stayed where the potentials put them, and those tagged 2 moved as one body. The undoped stacks' and crystalline oxides' values were calculated beforehand in the DFT code, with the same PAW files. A threshold shift is the vacuum step of a blank, which is the same stack with a layer of HfO₂, less this stack's.", "check_against_measurements": "This method missed its check: for six elements, differences between mean shifts were 0.32 V off, where 0.25 was allowed and predicting no change gives 0.44. That supports a large change's direction, and not its size. The other quantities are unchecked. Measured with Al alone, in other stacks: +40 mV for each 10¹⁴/cm² (Suarez-Segovia et al., IEEE Electron Device Letters), and +0.12 V for 0.56 nm of its oxide (Zheng et al., IEEE Transactions on Electron Devices, 2022). No measured shift was compared for Ga.", "limits": "There is no silicon channel, gate metal or fixed charge, and the layer was put at the interface by hand. The potentials have no explicit long-range electrostatics. PET-MAD's energies favour large dipoles more than r²SCAN's do, so it probably exaggerates differences between layers. The slab's free faces can set its gap. The melt's height is fixed by an assumed volume for each oxide, which the added thickness mostly repeats.", "note": "This is one small glass. Its step scatters from glass to glass by 0.6 to 1.2 V, depending on the layer, so only the mean of many is a prediction. A state's shares are as the DFT code divides it among the atoms, and another division would give other shares.", "zero_of_the_shifts": "The blank only adds HfO₂ to HfO₂, which should shift nothing, yet its vacuum step lies 0.26 ± 0.05 V from that of the stack with no layer, for an unknown cause. So the zero of these shifts is unsure by about that much, and those from the blank were mostly more negative than the measured ones.", "threshold_shift_of_all_cells_V": {"mean": 0.173, "standard_error": 0.076, "cells": 128, "mean_from_the_stack_with_no_layer": 0.437}, "r2SCAN": {"vacuum_step_hafnia_less_silica_eV": -1.861, "slab_gap_eV": 3.826, "highest_filled_state_shares": {"Si": 0.0, "O": 0.93, "Hf": 0.06, "Al": 0.0, "Ga": 0.0}, "lowest_empty_state_shares": {"Si": 0.0, "O": 0.41, "Hf": 0.58, "Al": 0.0, "Ga": 0.01}, "threshold_shift_V": 0.029, "largest_force_left_eV_per_angstrom": 0.074, "dopants": {"Al": {"effective_coordination_number": 4.31, "oxygen_bond_angstrom": 1.817, "share_of_its_oxygens_on_Si": 0.43, "share_of_its_oxygens_on_Hf": 0.5}, "Ga": {"effective_coordination_number": 4.42, "oxygen_bond_angstrom": 1.908, "share_of_its_oxygens_on_Si": 0.2, "share_of_its_oxygens_on_Hf": 0.73}}, "Si_O_Si_bridges": 42, "oxygens_on_one_Si": 12, "O_O_bonds": 0}, "structure_from_the_learned_potentials": {"cell_angstrom": [10.5, 10.5, 29.0], "elements": "Si O O O O Si O Si O O O O O O O O Si O O O O Si Si O Si Si Si Si O O O O O O O O O Si O O O Si Si O O O Si O Si Si Si Si O O Si O O O O O O O Si Si O O Si Si O Si O O Hf O O O Hf O O Hf O Hf Hf Hf O O O Hf Hf Hf O O O O O O O O O O O Hf O Hf Hf O O O Hf Hf O Hf O Hf O O O O O Hf Hf O O O O O Hf O O O O Hf Hf O Hf O O O O O O O Hf Hf Al O Al O O O Ga O O Ga Ga O O Ga O O O O Al Al", "tags": "11111001100110100000000001110111011111111100100110011011011010110000000121211111112121121212121212212222112111111121222221222111221221112222122211111111111111111111", "positions_angstrom": [[2.58, 10.412, 11.294], [5.101, 8.908, 13.773], [2.217, 8.222, 17.751], [2.909, 4.464, 11.815], [3.903, 0.045, 10.397], [8.188, 0.898, 6.998], [1.486, 5.811, 5.35], [3.935, 1.429, 13.095], [0.452, 5.67, 12.281], [5.612, 6.841, 7.346], [10.018, 4.666, 8.609], [8.187, 3.392, 10.445], [9.087, 4.226, 13.37], [2.063, 1.444, 7.97], [8.82, 9.324, 10.604], [3.98, 1.221, 6.021], [5.26, 0.381, 6.592], [0.76, 6.857, 7.665], [5.217, 0.581, 8.192], [10.128, 4.132, 6.102], [8.543, 2.496, 7.325], [6.962, 6.324, 8.145], [1.515, 7.2, 6.259], [6.756, 0.891, 6.186], [4.861, 9.972, 9.3], [1.356, 4.711, 11.332], [9.607, 2.502, 10.62], [8.906, 10.228, 11.976], [9.312, 0.175, 6.024], [2.645, 1.312, 12.142], [8.222, 5.735, 11.532], [10.317, 7.241, 16.339], [3.102, 7.544, 6.472], [10.05, 9.898, 13.097], [8.574, 5.25, 15.628], [5.285, 0.71, 12.553], [6.265, 9.437, 9.939], [9.02, 3.813, 14.918], [1.357, 10.41, 10.26], [10.267, 1.712, 9.325], [6.615, 5.45, 9.484], [6.123, 10.156, 13.453], [1.259, 4.335, 6.063], [4.125, 8.691, 8.607], [1.549, 5.564, 9.955], [7.865, 5.227, 7.279], [2.407, 1.551, 6.339], [4.714, 9.485, 16.564], [9.368, 5.713, 12.698], [0.943, 5.465, 8.486], [9.067, 4.085, 7.358], [7.764, 9.179, 9.348], [7.521, 9.874, 12.751], [0.387, 9.993, 7.889], [0.026, 10.066, 14.645], [0.48, 1.037, 15.066], [1.448, 0.438, 5.643], [9.128, 1.299, 11.622], [4.325, 2.937, 13.378], [7.754, 7.709, 8.578], [0.398, 3.385, 11.145], [8.077, 10.421, 8.344], [7.189, 4.696, 10.814], [4.373, 4.382, 12.598], [0.643, 8.482, 5.706], [5.111, 9.277, 6.267], [0.287, 9.986, 6.266], [4.492, 8.036, 7.15], [2.027, 2.975, 5.606], [0.948, 0.635, 8.89], [1.867, 4.512, 7.566], [8.118, 2.557, 15.272], [8.477, 9.728, 22.112], [5.609, 1.782, 16.67], [4.596, 9.722, 23.598], [8.328, 2.597, 20.044], [0.777, 0.87, 19.866], [3.331, 2.828, 19.773], [9.281, 9.505, 15.651], [3.705, 5.089, 15.747], [7.915, 8.08, 17.861], [6.983, 7.869, 19.556], [0.642, 0.967, 23.209], [3.805, 9.726, 18.381], [7.362, 0.98, 21.829], [0.532, 1.113, 17.961], [3.09, 3.185, 16.082], [5.893, 0.974, 23.222], [6.843, 5.697, 16.773], [3.234, 6.213, 22.118], [7.704, 9.753, 20.02], [1.787, 9.715, 23.636], [0.529, 6.087, 18.914], [4.596, 6.216, 23.6], [8.185, 6.319, 20.124], [1.788, 6.212, 23.637], [3.272, 7.737, 15.047], [7.041, 6.228, 23.65], [1.791, 2.713, 23.636], [0.863, 2.741, 20.221], [4.646, 4.472, 21.634], [0.644, 7.965, 23.213], [4.642, 0.97, 21.637], [0.643, 4.465, 23.212], [4.369, 2.811, 17.978], [3.197, 0.982, 17.242], [4.599, 2.724, 23.591], [2.907, 6.346, 19.972], [1.32, 2.182, 16.486], [1.197, 7.884, 19.466], [4.987, 8.173, 19.009], [6.994, 1.094, 19.424], [4.822, 6.63, 16.738], [1.92, 4.33, 19.518], [9.889, 0.979, 21.625], [10.311, 9.315, 19.018], [9.893, 7.973, 21.629], [4.646, 7.964, 21.64], [9.846, 9.728, 23.583], [5.893, 4.475, 23.224], [8.479, 6.228, 22.118], [7.925, 0.623, 17.607], [7.364, 7.976, 21.832], [7.042, 2.726, 23.644], [7.039, 9.726, 23.642], [6.954, 7.329, 15.468], [7.505, 4.423, 19.59], [10.49, 3.661, 15.627], [2.115, 0.965, 21.821], [9.847, 6.223, 23.591], [8.49, 4.783, 17.952], [8.477, 2.729, 22.114], [3.232, 9.716, 22.119], [3.537, 0.507, 14.444], [10.405, 5.291, 17.044], [5.595, 4.296, 16.376], [9.891, 4.476, 21.628], [2.12, 7.963, 21.828], [7.364, 4.482, 21.834], [2.116, 4.464, 21.823], [3.566, 4.742, 18.097], [9.85, 2.724, 23.585], [5.895, 7.972, 23.227], [3.232, 2.716, 22.114], [1.687, 7.635, 16.035], [6.15, 5.874, 18.806], [3.054, 9.125, 13.976], [6.373, 0.292, 14.932], [1.326, 9.083, 14.885], [2.358, 9.813, 19.914], [9.048, 9.55, 17.638], [9.215, 7.046, 13.564], [1.034, 3.763, 17.832], [5.157, 8.028, 15.487], [4.307, 6.404, 18.639], [6.106, 3.041, 19.01], [4.325, 5.396, 13.853], [8.813, 7.597, 15.216], [2.598, 9.198, 12.318], [5.149, 0.526, 19.036], [5.778, 4.425, 11.696], [1.839, 5.836, 16.156], [4.536, 0.615, 15.936], [7.208, 1.364, 16.084]]}, "structure_after_r2SCAN": {"cell_angstrom": [10.5, 10.5, 29.0], "elements": "Si O O O O Si O Si O O O O O O O O Si O O O O Si Si O Si Si Si Si O O O O O O O O O Si O O O Si Si O O O Si O Si Si Si Si O O Si O O O O O O O Si Si O O Si Si O Si O O Hf O O O Hf O O Hf O Hf Hf Hf O O O Hf Hf Hf O O O O O O O O O O O Hf O Hf Hf O O O Hf Hf O Hf O Hf O O O O O Hf Hf O O O O O Hf O O O O Hf Hf O Hf O O O O O O O Hf Hf Al O Al O O O Ga O O Ga Ga O O Ga O O O O Al Al", "tags": "11111001100110100000000001110111011111111100100110011011011010110000000121211111112121121212121212212222112111111121222221222111221221112222122211111111111111111111", "positions_angstrom": [[2.598, 10.44, 11.292], [5.178, 8.973, 13.76], [2.335, 8.322, 17.732], [2.938, 4.504, 11.834], [3.912, 0.067, 10.39], [8.188, 0.898, 6.998], [1.486, 5.811, 5.35], [3.985, 1.468, 13.066], [0.486, 5.723, 12.244], [5.612, 6.841, 7.346], [10.018, 4.666, 8.609], [8.232, 3.423, 10.46], [9.154, 4.294, 13.366], [2.063, 1.444, 7.97], [8.844, 9.339, 10.596], [3.98, 1.221, 6.021], [5.26, 0.381, 6.592], [0.76, 6.857, 7.665], [5.217, 0.581, 8.192], [10.128, 4.132, 6.102], [8.543, 2.496, 7.325], [6.962, 6.324, 8.145], [1.515, 7.2, 6.259], [6.756, 0.891, 6.186], [4.861, 9.972, 9.3], [1.393, 4.738, 11.324], [9.646, 2.53, 10.616], [8.966, 10.253, 11.959], [9.312, 0.175, 6.024], [2.68, 1.346, 12.134], [8.247, 5.781, 11.528], [10.409, 7.337, 16.32], [3.102, 7.544, 6.472], [10.129, 9.954, 13.08], [8.67, 5.334, 15.624], [5.336, 0.754, 12.516], [6.267, 9.435, 9.94], [9.112, 3.897, 14.916], [1.366, 10.427, 10.269], [10.284, 1.73, 9.318], [6.637, 5.457, 9.49], [6.189, 10.222, 13.426], [1.259, 4.335, 6.063], [4.125, 8.691, 8.607], [1.584, 5.565, 9.938], [7.865, 5.227, 7.279], [2.407, 1.551, 6.339], [4.808, 9.581, 16.535], [9.41, 5.776, 12.676], [0.943, 5.465, 8.486], [9.067, 4.085, 7.358], [7.767, 9.181, 9.35], [7.59, 9.91, 12.752], [0.387, 9.993, 7.889], [0.121, 10.15, 14.622], [0.577, 1.118, 15.057], [1.448, 0.438, 5.643], [9.171, 1.325, 11.615], [4.369, 2.974, 13.358], [7.754, 7.709, 8.578], [0.442, 3.404, 11.145], [8.077, 10.421, 8.344], [7.229, 4.721, 10.819], [4.416, 4.418, 12.587], [0.643, 8.482, 5.706], [5.111, 9.277, 6.267], [0.287, 9.986, 6.266], [4.492, 8.036, 7.15], [2.027, 2.975, 5.606], [0.948, 0.635, 8.89], [1.867, 4.512, 7.566], [8.221, 2.637, 15.278], [8.635, 9.862, 22.096], [5.726, 1.864, 16.661], [4.754, 9.855, 23.582], [8.46, 2.724, 20.027], [0.945, 1.03, 19.863], [3.444, 2.93, 19.757], [9.371, 9.594, 15.622], [3.798, 5.194, 15.746], [8.008, 8.198, 17.861], [7.098, 7.998, 19.559], [0.8, 1.1, 23.193], [3.934, 9.844, 18.361], [7.52, 1.113, 21.812], [0.67, 1.245, 17.968], [3.197, 3.293, 16.072], [6.052, 1.108, 23.206], [6.945, 5.797, 16.773], [3.392, 6.346, 22.102], [7.843, 9.88, 20.015], [1.945, 9.848, 23.62], [0.672, 6.205, 18.896], [4.754, 6.349, 23.583], [8.297, 6.448, 20.112], [1.946, 6.345, 23.62], [3.363, 7.798, 15.042], [7.199, 6.361, 23.634], [1.949, 2.846, 23.619], [0.985, 2.887, 20.227], [4.804, 4.605, 21.618], [0.802, 8.098, 23.197], [4.8, 1.103, 21.621], [0.801, 4.598, 23.196], [4.5, 2.92, 17.963], [3.324, 1.087, 17.228], [4.757, 2.857, 23.575], [3.046, 6.474, 19.966], [1.429, 2.291, 16.464], [1.321, 8.012, 19.452], [5.106, 8.289, 18.993], [7.132, 1.212, 19.398], [4.933, 6.731, 16.73], [2.043, 4.464, 19.491], [10.047, 1.112, 21.609], [10.442, 9.412, 18.969], [10.052, 8.107, 21.613], [4.804, 8.098, 21.624], [10.004, 9.862, 23.567], [6.051, 4.608, 23.208], [8.637, 6.361, 22.101], [8.041, 0.708, 17.578], [7.522, 8.11, 21.816], [7.2, 2.859, 23.628], [7.197, 9.859, 23.625], [7.058, 7.426, 15.469], [7.617, 4.545, 19.586], [10.589, 3.757, 15.616], [2.273, 1.098, 21.805], [10.006, 6.356, 23.574], [8.6, 4.912, 17.957], [8.635, 2.862, 22.097], [3.39, 9.849, 22.103], [3.616, 0.568, 14.434], [10.512, 5.392, 17.035], [5.696, 4.395, 16.393], [10.049, 4.61, 21.612], [2.278, 8.097, 21.812], [7.522, 4.615, 21.817], [2.274, 4.597, 21.806], [3.683, 4.855, 18.09], [10.008, 2.858, 23.569], [6.053, 8.105, 23.21], [3.39, 2.85, 22.098], [1.784, 7.732, 16.033], [6.257, 5.985, 18.815], [3.138, 9.182, 13.972], [6.44, 0.394, 14.894], [1.417, 9.166, 14.882], [2.504, 9.926, 19.907], [9.163, 9.635, 17.608], [9.268, 7.118, 13.532], [1.154, 3.87, 17.819], [5.251, 8.115, 15.471], [4.426, 6.523, 18.625], [6.234, 3.146, 18.999], [4.4, 5.434, 13.841], [8.911, 7.68, 15.188], [2.644, 9.241, 12.33], [5.29, 0.625, 19.026], [5.825, 4.444, 11.702], [1.933, 5.936, 16.163], [4.642, 0.716, 15.908], [7.308, 1.429, 16.057]]}, "run_times": ["melt and quench of 2 cells with the learned potential PET-MAD, 64 runs (164 atoms): 2,013 to 5,082 s each on 4 vCPUs (AMD EPYC, Intel Xeon).", "r²SCAN relaxation, 128 runs (164 atoms): 107 to 628 s each on 16 vCPUs (AMD EPYC, Intel Xeon).", "HSE06 single point, 4 runs (164 atoms): 346 to 918 s each on 16 vCPUs (AMD EPYC, Intel Xeon)."]}